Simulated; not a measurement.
{"formula": "Pt6B", "space_group": "Fddd", "property": "relaxed structure and formation energy", "method": {"name": "r²SCAN", "program": "our DFT code", "known_error": "On alloys and other crystals with few anions or none in our tests, it missed measured formation enthalpies by 0.05 eV per atom and volumes by 1.5% on average. Its competing phases and elements may have used any of our builds. Put on one zero, their energies agreed within 0.13 meV per atom in nine of ten, but about one magnetic run in fifty ended in another state."}, "notes": ["A learned potential took the relaxation's first steps, and DFT finished it. No distortion of lower symmetry was looked for, except any that an order of spins or orbitals brings, so the crystal may be unstable against one.", "The values with spin–orbit coupling rest on a further run, with no atom moved. All the others leave it out. In our tests on six compounds, our DFT code and VASP differed by 0.01 eV per atom on average in the coupling's effect on the formation energy.", "The hull is built from a list of measured and predicted phases of these elements, in the same method. Most of those were relaxed by a learned potential and then loosely by DFT, which in a few left the potential's cell as it was.", "In our tests the cohesive energies of 22 transition metals missed by 0.4 eV per atom on average, and a compound carries its elements' errors in proportion.", "The states at the Fermi level are averaged over about 0.1 eV.", "A label such as Pt1 counts that element's sites, in the structure's order.", "The formation energy is relative to fcc Pt and α-rhombohedral B."], "caution": "Some of these results are doubtful; see the notes after them.", "structure": {"origin_choice": 2, "cell": {"a": 5.541, "b": 7.47, "c": 19.519}, "sites": [["Pt", "16f", 0.125, 0.3977, 0.125], ["Pt", "32h", 0.1267, 0.376, 0.9609], ["B", "8a", 0.125, 0.125, 0.125]], "relaxed_in": "r²SCAN", "before_relaxation": {"source": "a guess, made by putting other elements into another crystal's structure, and relaxing or resizing it with learned potentials", "space_group": "Fddd", "origin_choice": 2, "cell": {"a": 5.778, "b": 8.126, "c": 17.227}, "sites": [["Pt", "16f", 0.125, 0.3835, 0.125], ["Pt", "32h", 0.1177, 0.3739, 0.9612], ["B", "8a", 0.125, 0.125, 0.125]]}}, "values": {"formation_energy_eV_per_atom": -0.108, "energy_above_hull_meV_per_atom": 28, "cohesive_energy_eV_per_atom": 5.86, "band_gap_eV": 0.0, "states_at_fermi_level_per_eV_per_atom": 0.98, "unenhanced_sommerfeld_coefficient_mJ_per_K2_per_mol_of_atoms": 2.32, "density_g_per_cm3": 19.43, "volume_Å3_per_atom": 14.43, "magnetic_order": "none", "formation_energy_with_spin_orbit_eV_per_atom": -0.087, "band_gap_with_spin_orbit_eV": 0.0, "states_at_fermi_level_with_spin_orbit_per_eV_per_atom": 0.86, "dimensions_of_bonding": 3, "is_polar": false, "nearest_neighbours_Å": {"Pt–B": 2.04}, "neighbours": {"Pt1": "1 B at 2.04 Å and 10 Pt at 2.76 to 2.98 Å", "Pt2": "1 B at 2.17 Å and 10 Pt at 2.75 to 2.98 Å", "B": "6 Pt (2 at 2.04 and 4 at 2.17 Å) [BPt₆ octahedron, angles 79 to 101°]"}, "lowest_mixture_of_other_formulas": [{"formula": "Pt3B", "space_group": "P222_1", "share_of_atoms": 0.571, "formation_energy_eV_per_atom": -0.238, "structure_is_by_analogy": true}, {"formula": "Pt", "share_of_atoms": 0.429}], "energy_above_that_mixture_meV_per_atom": 28}, "notes_on_the_results": {"notes": ["The crystal's relaxation moved far from the starting structure.", "Another structure of this formula, one from our own calculations in space group Cc, lies 20 meV per atom below the crystal. That structure has a formation energy of −0.128 eV per atom and 14.7 Å³ per atom, and is listed with 14 atoms in its primitive cell. On its own mesh of k-points, that structure's gap is zero in r²SCAN.", "No lower state came from starting with parallel or opposed spins."]}, "run_times": {"relaxation_and_ground_state": ["The learned potential PET-MAD, first guess at the structure, which DFT may not use (14 atoms): 14 s on 4 vCPUs (AMD EPYC).", "Our DFT code, r²SCAN single point, 2 runs (14 atoms): 17 s (48 k-points, spin-polarised) and 17 s (189 k-points, light settings) on 4 vCPUs (AMD EPYC).", "Our DFT code, r²SCAN single point, 10 runs (14 atoms): from 10 s to 17 s (both of those: 189 k-points, spin-polarised, light settings) on 16 vCPUs, summing to 2.3 min.", "Our DFT code, r²SCAN relaxation, 3 runs (14 atoms): from 9 s (189 k-points, 2 steps) to 17 s (448 k-points, 4 steps) on 16 vCPUs (AMD EPYC), summing to 43 s.", "Our DFT code, r²SCAN single point with band energies (14 atoms, 243 k-points, bands at 215 k-points): 19 s on 16 vCPUs (Intel Xeon).", "Our DFT code, r²SCAN single point with density of states (14 atoms, 96 k-points, 768-point k-mesh for the density of states): 13 s on 16 vCPUs (AMD EPYC).", "Our DFT code, r²SCAN+SOC single point with density of states (14 atoms, 96 k-points, 768-point k-mesh for the density of states): 43 s on 16 vCPUs (AMD EPYC).", "Together these used 71 vCPU-minutes."]}}